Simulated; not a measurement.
{"formula": "W3MoSe8", "space_group": "P-6m2", "property": "Seebeck coefficient against doping and temperature", "of": {"carriers": "electrons"}, "method": {"name": "Boltzmann equation at a constant relaxation time, on r²SCAN's bands with spin–orbit coupling and without rVV10", "program": "The DFT code and BoltzTraP2 26.3.1", "known_error": "In our tests on 18 doped crystals with gaps under 1 eV in r²SCAN, it missed 76 measured coefficients by 24 μV/K in the median, and nine in ten by under 100. Our checks add no k-points between the lines that a note describes, so a value can occasionally be off by several times what they show, above all where many bands cross near an edge, as in a supercell."}, "notes": ["Each mass is that of one parabolic band with as many electrons and the same conductivity or Seebeck coefficient. Those are of the electrons alone, and count the undoped crystal's own among them.", "The values without an axis are for grains of all orientations side by side.", "While one sign of carrier conducts, the coefficient depends on how the relaxation time changes with energy, and not on its length. The second set of values has scattering in proportion to the density of states, which in doped crystals missed measurements by more, nearly always falling short, and sometimes had the wrong sign.", "The highest power factor is sought among the dopings of 10¹⁷ to 10²¹ per cm³ that give the coefficient the carriers' own sign, and leave the Fermi level within 0.5 eV of the gap.", "Doping only moves the Fermi level in the static crystal's bands, which is crude at 10²¹ per cm³. Phonon drag and polarons are left out, and whether the crystal can be so doped or so heated isn't calculated."], "caution": "Some of these results are doubtful; see the notes after them.", "values": {"net_doping_per_cm3": [1e+18, 1e+19, 1e+20, 1e+21], "seebeck_coefficient_microvolt_per_K": {"300 K": [-584, -387, -201, -54], "600 K": [-672, -474, -279, -107], "900 K": [-520, -524, -330, -148]}, "seebeck_coefficient_with_scattering_by_density_of_states_microvolt_per_K": {"300 K": [-502, -308, -142, -28], "600 K": [-614, -417, -226, -60], "900 K": [-261, -462, -274, -92]}, "seebeck_coefficient_by_axis_microvolt_per_K": {"a": {"300 K": [-595, -398, -210, -54], "600 K": [-678, -480, -283, -106], "900 K": [-516, -524, -331, -146]}, "c": {"300 K": [-525, -328, -141, null], "600 K": [-628, -430, -240, -130], "900 K": [-572, -513, -323, null]}}, "conductivity_over_relaxation_time_1e18_per_ohm_m_s": {"300 K": [0.038, 0.38, 3.6, 28], "600 K": [0.032, 0.32, 3.1, 26], "900 K": [0.036, 0.27, 2.7, 23]}, "conductivity_over_relaxation_time_by_axis_1e18_per_ohm_m_s": {"a": {"300 K": [0.048, 0.48, 4.7, 40], "600 K": [0.043, 0.43, 4.2, 36], "900 K": [0.049, 0.37, 3.7, 32]}, "c": {"300 K": [0.019, 0.19, 1.5, null], "600 K": [0.01, 0.1, 0.91, 5.7], "900 K": [0.0096, 0.076, 0.72, null]}}, "undoped_seebeck_coefficient_microvolt_per_K": {"600 K": -92, "900 K": -8}, "undoped_seebeck_coefficient_with_scattering_by_density_of_states_microvolt_per_K": {"600 K": 406, "900 K": 304}, "undoped_seebeck_coefficient_by_axis_microvolt_per_K": {"a": {"600 K": -68, "900 K": 5}, "c": {"600 K": -342, "900 K": -168}}, "undoped_conductivity_over_relaxation_time_1e18_per_ohm_m_s": {"600 K": 0.00052, "900 K": 0.024}, "undoped_conductivity_over_relaxation_time_by_axis_1e18_per_ohm_m_s": {"a": {"600 K": 0.00071, "900 K": 0.033}, "c": {"600 K": 0.00013, "900 K": 0.0054}}, "undoped_carriers_of_each_sign_per_cm3": {"600 K": 8500000000000000.0, "900 K": 4.2e+17}, "fermi_level_above_the_conduction_band_bottom_eV": {"300 K": [-0.1, -0.04, 0.02, 0.16], "600 K": [-0.28, -0.16, -0.03, 0.14], "900 K": [-0.46, -0.29, -0.11, 0.11]}, "conductivity_mass_in_electron_masses": {"300 K": [0.73, 0.74, 0.78, 1.0], "600 K": [0.88, 0.89, 0.91, 1.1], "900 K": [1.0, 1.0, 1.1, 1.2]}, "seebeck_mass_in_electron_masses": {"300 K": [2.0, 2.0, 2.1, 1.8], "600 K": [2.0, 2.0, 2.0, 2.0], "900 K": [2.0, 2.0, 2.0, 2.0]}, "highest_power_factor_over_relaxation_time_1e10_W_per_m_K2_s": {"300 K": 16, "600 K": 33, "900 K": 51}, "doping_at_that_power_factor_per_cm3": {"300 K": 2e+20, "600 K": 4e+20, "900 K": 8e+20}, "seebeck_coefficient_at_that_power_factor_microvolt_per_K": {"300 K": -156, "600 K": -161, "900 K": -162}, "gap_of_these_bands_eV": 0.99}, "structure": {"cell": {"a": 3.301, "c": 26.271}, "sites": [["W", "1a", 0, 0, 0], ["W", "2h", "1/3", "2/3", 0.2502], ["Mo", "1b", 0, 0, 0.5], ["Se", "2g", 0, 0, 0.1869], ["Se", "2g", 0, 0, 0.3136], ["Se", "2h", "1/3", "2/3", 0.0634], ["Se", "2h", "1/3", "2/3", 0.4369]], "relaxed_in": "r²SCAN+rVV10", "starting_structure": "an ordered model of a disordered alloy, made by putting other elements into a structure from the Materials Project or the Crystallography Open Database and relaxing it with the learned potential PET-OMat"}, "ground_state": {"method": "r²SCAN+rVV10", "program": "dft", "energy_above_hull_meV_per_atom": 1, "magnetic_order": "none"}, "notes_on_the_results": {"notes": ["The undoped crystal's own electrons and holes change the coefficient by 10 μV/K or more up to 10¹⁸ per cm³ at 900 K, and the second set's often at heavier doping and lower temperature too. Those values hang on the gap, and on giving electrons and holes the same relaxation time. r²SCAN usually makes a gap too narrow. HSE06 gives these bands a gap of 1.30 eV.", "The bands have a gap of 0.99 eV, against a gap of 1.06 eV without spin–orbit coupling.", "The sums count the calculated bands' states within 1.2 eV of the band edges, with BoltzTraP2's limit on the Fermi function's argument (fd._FD_XMAX) set to 60. For the second set, our script finds the mean squared velocity at each energy in bins of 0.005 meV, on up to eight randomly shifted k-meshes.", "BoltzTraP2 interpolated the bands from 180 k-points that symmetry leaves distinct, and misses further points near the edges by about 2 meV. The crystal's lattice planes lie up to 26.3 Å apart, so each k-point near a band edge was put on a line of 16 across the zone, at right angles to those planes. As a check, the sums were repeated with lines of half as many, and with a Fourier series that is smoother from one line to the next, each time with other random shifts. That changes the given tables of Seebeck coefficients and conductivities by 5% or less, with a coefficient's size taken as at least 86 μV/K and at most 500. Any that it changes by over 5%, or doesn't give, is null, as is an axis's coefficient wherever its conductivity is. So is any mass or power factor that rests on one, or itself changes by over 10%, or whose best doping isn't settled.", "The undoped values hang on the gap, and the coefficient above all on the assumption that electrons and holes have the same relaxation time. At 600 and 900 K the two sets disagree even in its sign, so the bands alone don't settle it. At 600 K they hold only for a perfect crystal, since a real one's defects can outnumber so few carriers. At 300 K so few carriers cross the gap that they aren't given.", "The remaining notes are on the crystal's structure and ground state.", "At its size, the gap in r²SCAN+rVV10 is typically 20 to 40% too narrow, by our tests, and can be under half the real one."]}, "run_times": {"this_property": ["r²SCAN single point, 2 runs (12 atoms): 10 s (49 k-points) and 24 s (242 k-points) on 4 vCPUs (AMD EPYC).", "r²SCAN single point with band energies, 2 runs (12 atoms, 49 k-points): 12 s (bands at 18 k-points) and 25 s (bands at 47 k-points) on 4 vCPUs (AMD EPYC).", "r²SCAN+SOC single point with band energies, 3 runs (12 atoms, 49 k-points): from 27 s (bands at 32 k-points) to 1.8 min (bands at 140 k-points) on 16 vCPUs, summing to 2.9 min.", "BoltzTraP2, band interpolation and Boltzmann transport, 3 runs (12 atoms, 24 bands): from 51 s (100 irreducible k-points) to 1.9 min (180 irreducible k-points) on 4 vCPUs (AMD EPYC), summing to 4.2 min.", "Together these used 68 vCPU-minutes."]}}